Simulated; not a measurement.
{"formula": "Sr2Ca6Mn7TiO24", "space_group": "P1", "property": "relaxed structure and formation energy", "method": {"name": "r²SCAN+U (U = 1.7 eV on Mn and 1.4 eV on Ti)", "program": "dft", "known_error": "On oxides and halides with a U in our tests, it missed measured formation enthalpies by 0.03 eV per atom and volumes by 1% on average. Its competing phases and elements may have used any of our builds. Put on one zero, their energies agreed within 0.13 meV per atom in nine of ten, but about one magnetic run in fifty ended in another state."}, "notes": ["A learned potential took the relaxation's first steps, and DFT finished it. No distortion of lower symmetry was looked for, except any that an order of spins or orbitals brings, so the crystal may be unstable against one.", "The hull is built from a list of measured and predicted phases of these elements, in the same method. Most of those were relaxed by a learned potential and then loosely by DFT, which in a few left the potential's cell as it was.", "The energies of the metals with a U, and of O₂, F₂ and Cl₂, each have a shift that is fitted to measured formation enthalpies.", "A label such as Sr1 counts that element's sites, in the structure's order.", "The formation energy is relative to fcc Sr (ferromagnetic in r²SCAN, unlike the real metal; the moments lower that metal by about 8 meV per Sr atom), fcc Ca, Mn's fitted energy, Ti's fitted energy and O₂'s fitted energy.", "In our tests on oxides, the gap in r²SCAN with a U missed measured ones by 0.5 eV on average, and was about as often too wide as too narrow.", "r²SCAN+U can choose the wrong magnetic order, or give one to a crystal that really has none."], "caution": "Some of these results are doubtful; see the notes after them.", "structure": {"cell": {"a": 7.51, "b": 7.512, "c": 7.523, "alpha": 90.04, "beta": 90.04, "gamma": 90.05}, "sites": [["Sr", "1a", 0, 0, 0], ["Sr", "1a", 0.4973, 0.9791, 0.9815], ["Ca", "1a", 0.0003, 0.512, 0.4998], ["Ca", "1a", 0.0036, 0.0033, 0.501], ["Ca", "1a", 0.4952, 0.4809, 0.9721], ["Ca", "1a", 0.4983, 0.4732, 0.4763], ["Ca", "1a", 0.4996, 0.9783, 0.473], ["Ca", "1a", 0.9982, 0.5028, 0.0107], ["Mn", "1a", 0.249, 0.2431, 0.2417], ["Mn", "1a", 0.2493, 0.2441, 0.7361], ["Mn", "1a", 0.2489, 0.7385, 0.243], ["Mn", "1a", 0.2488, 0.7396, 0.7371], ["Mn", "1a", 0.7487, 0.2428, 0.2413], ["Mn", "1a", 0.7487, 0.7385, 0.2429], ["Mn", "1a", 0.7489, 0.74, 0.7367], ["Ti", "1a", 0.7494, 0.2437, 0.736], ["O", "1a", 0.0035, 0.2663, 0.6992], ["O", "1a", 0.2117, 0.7705, 0.4902], ["O", "1a", 0.2157, 0.2755, 0.989], ["O", "1a", 0.2203, 0.9914, 0.7596], ["O", "1a", 0.2215, 0.4904, 0.276], ["O", "1a", 0.273, 0.9903, 0.2193], ["O", "1a", 0.2792, 0.7078, 0.991], ["O", "1a", 0.2824, 0.4928, 0.7045], ["O", "1a", 0.2894, 0.2111, 0.4882], ["O", "1a", 0.4948, 0.2269, 0.7698], ["O", "1a", 0.4984, 0.2753, 0.2067], ["O", "1a", 0.4989, 0.7176, 0.28], ["O", "1a", 0.4988, 0.7735, 0.7049], ["O", "1a", 0.7121, 0.2114, 0.4841], ["O", "1a", 0.7173, 0.7031, 0.991], ["O", "1a", 0.72, 0.4967, 0.7032], ["O", "1a", 0.7247, 0.9899, 0.2152], ["O", "1a", 0.7745, 0.9877, 0.7617], ["O", "1a", 0.7761, 0.4908, 0.2794], ["O", "1a", 0.7793, 0.2741, 0.9931], ["O", "1a", 0.7886, 0.7757, 0.4901], ["O", "1a", 0.9995, 0.2152, 0.2751], ["O", "1a", 0.9993, 0.7531, 0.2095], ["O", "1a", 0.9996, 0.7015, 0.7701]], "relaxed_in": "r²SCAN+U (U = 1.7 eV on Mn and 1.4 eV on Ti)", "before_relaxation": {"source": "a calculated one from the Materials Project", "space_group": "Amm2", "cell": {"a": 7.658, "b": 10.832, "c": 10.835}, "sites": [["Sr", "4c", 0.2488, 0, 0], ["Ca", "4c", 0.2472, 0, 0.4955], ["Ca", "8f", 0.2472, 0.2474, 0.2487], ["Mn", "2a", 0, 0, 0.2498], ["Mn", "2a", 0, 0, 0.7469], ["Mn", "2b", 0.5, 0, 0.2496], ["Mn", "4d", 0, 0.2487, 0.4984], ["Mn", "4e", 0.5, 0.2491, 0.4979], ["Ti", "2b", 0.5, 0, 0.7451], ["O", "4c", 0.2472, 0, 0.7458], ["O", "4c", 0.25, 0, 0.2527], ["O", "4d", 0, 0.1242, 0.3744], ["O", "4d", 0, 0.1244, 0.6228], ["O", "4d", 0, 0.1285, 0.127], ["O", "4d", 0, 0.1286, 0.8701], ["O", "4e", 0.5, 0.1243, 0.374], ["O", "4e", 0.5, 0.1254, 0.6211], ["O", "4e", 0.5, 0.1284, 0.873], ["O", "4e", 0.5, 0.1286, 0.1273], ["O", "8f", 0.2498, 0.2458, 0.4986]]}}, "values": {"formation_energy_eV_per_atom": -2.642, "energy_above_hull_meV_per_atom": 27, "band_gap_eV": 0.93, "density_g_per_cm3": 4.82, "volume_Å3_per_atom": 10.61, "magnetic_order": "ferrimagnetic", "kind_of_order_is_decided_in_this_method": true, "net_moment_μB_per_formula_unit": 3.0, "dimensions_of_bonding": 3, "is_polar": true, "nearest_neighbours_Å": {"Mn–O": 1.86, "Ti–O": 1.93, "Ca–O": 2.33, "Sr–O": 2.43}, "neighbours": {"Sr1 and Sr2": "12 O at 2.43 to 3.08 Å [distorted SrO₁₂ cuboctahedron]", "Ca1 and Ca4": "10 O at 2.36 to 2.88 Å [2 more O at 3.11 to 3.15 Å]", "Ca2 and Ca5": "12 O at 2.33 to 3.04 Å [distorted CaO₁₂ cuboctahedron]", "Ca3 and Ca6": "10 O at 2.35 to 2.98 Å [2 more O at 3.08 to 3.14 Å]", "Mn1, Mn2, Mn3, Mn4, Mn5, Mn6 and Mn7": "6 O at 1.86 to 1.95 Å [MnO₆ octahedron, angles 87 to 93°]", "Ti": "6 O (3 at 1.93, 2 at 1.94 and 1 at 1.96 Å) [TiO₆ octahedron]", "O1": "1 Mn at 1.87 Å, 1 Ti at 1.94 Å (Mn–O–Ti 160°), 3 Ca (1 at 2.38, 1 at 2.47 and 1 at 2.94 Å) and 1 Sr at 3.02 Å", "O2, O5, O8, O9, O19 and O21": "2 Mn at 1.89 to 1.90 Å (155 to 160° apart) and 3 Ca at 2.35 to 2.67 Å", "O3, O11, O15 and O24": "2 Mn at 1.91 to 1.95 Å (157 to 159° apart), 2 Ca at 2.35 to 2.61 Å and 1 Sr at 2.63 to 2.83 Å", "O4 and O17": "2 Mn at 1.91 to 1.92 Å (163 to 164° apart), 2 Sr at 2.45 to 2.67 Å and 1 Ca at 2.54 to 2.57 Å", "O6": "2 Mn at 1.91 and 1.92 Å (165° apart), 2 Sr at 2.46 and 2.63 Å and 2 Ca at 2.56 and 2.93 Å", "O7": "2 Mn at 1.92 and 1.94 Å (161° apart), 2 Ca at 2.36 and 2.62 Å and 2 Sr at 2.61 and 3.04 Å", "O10": "1 Mn at 1.87 Å, 1 Ti at 1.93 Å (Mn–O–Ti 163°), 3 Ca (1 at 2.44, 1 at 2.88 and 1 at 2.91 Å) and 1 Sr at 2.45 Å", "O12": "2 Mn at 1.90 Å (161° apart), 3 Ca (1 at 2.36, 1 at 2.44 and 1 at 2.92 Å) and 1 Sr at 2.98 Å", "O13": "2 Mn at 1.91 Å (159° apart), 2 Ca at 2.33 and 2.84 Å and 1 Sr at 2.59 Å", "O14 and O16": "1 Mn at 1.86 Å, 1 Ti at 1.93 Å (Mn–O–Ti 158 to 160°) and 3 Ca at 2.37 to 2.69 Å", "O18": "1 Mn at 1.88 Å, 1 Ti at 1.94 Å (Mn–O–Ti 164°), 2 Sr at 2.47 and 2.66 Å and 1 Ca at 2.61 Å", "O20": "1 Mn at 1.90 Å, 1 Ti at 1.96 Å (Mn–O–Ti 161°), 2 Ca at 2.38 and 2.64 Å and 1 Sr at 2.65 Å", "O22 and O23": "2 Mn at 1.90 to 1.91 Å (160 to 163° apart), 3 Ca (1 at 2.33 to 2.40 and 2 at 2.80 to 2.94 Å) and 1 Sr at 2.43 to 2.63 Å"}, "shortest_distances_of_other_pairs_Å": {"Ca–Mn": 3.09, "Ca–Ti": 3.16, "Sr–Mn": 3.18, "Sr–Ti": 3.29, "Ca–Ca": 3.68, "Sr–Ca": 3.7, "Mn–Mn": 3.71, "Mn–Ti": 3.72, "Sr–Sr": 3.74}, "lowest_mixture_of_other_formulas": [{"formula": "Ca2Mn3O8", "space_group": "C2/m", "share_of_atoms": 0.487, "formation_energy_eV_per_atom": -2.432, "structure_is_from": "the Materials Project"}, {"formula": "Ca2MnO4", "space_group": "I4_1/acd", "share_of_atoms": 0.263, "formation_energy_eV_per_atom": -2.784, "structure_is_from": "the Materials Project"}, {"formula": "Sr2MnTiO6", "space_group": "Fm-3m", "share_of_atoms": 0.25, "formation_energy_eV_per_atom": -3.01, "structure_is_from": "the Materials Project"}], "energy_above_that_mixture_meV_per_atom": 27}, "notes_on_the_results": {"notes": ["The crystal's relaxation began in space group Amm2 with 40 atoms in the primitive cell, and didn't keep that symmetry.", "Through its 12 O, each Sr shares faces with 2 Sr, 4 Ca, 7 Mn and 1 Ti, and corners with 12 Ca. Through its 10 to 12 O, each Ca shares faces with 0 to 2 Sr, 1 to 3 Ca, 3 to 7 Mn and 0 to 1 Ti, edges with 1 to 4 Ca, 0 to 4 Mn and 0 to 1 Ti, and corners with 4 Sr and 4 to 6 Ca. Through its 6 O, each Mn shares faces with 2 Sr and 4 Ca, edges with 2 Ca, and corners with 4 to 6 Mn (Mn–O–Mn 155 to 165°) and 0 to 2 Ti. Through its 6 O, Ti shares faces with 2 Sr and 4 Ca, edges with 2 Ca, and corners with 6 Mn.", "No other structure of this formula was found to lie lower.", "Occupations of the d shells' natural orbitals, out of 1 for each spin, with U = 1.7 eV on Mn and 1.4 eV on Ti: Mn3, majority 0.99 × 3, 0.46 × 2 and minority 0.31 × 2, 0.16 × 2, 0.15; Mn2, majority 0.99 × 3, 0.46 × 2 and minority 0.33, 0.31, 0.16, 0.15, 0.14; Mn6, majority 0.99 × 3, 0.48, 0.46 and minority 0.31 × 2, 0.16, 0.15, 0.14; Mn1, majority 0.99 × 3, 0.47, 0.46 and minority 0.32, 0.31, 0.16, 0.15 × 2. Other sites are left out.", "Whether the band gap is direct is left open, since the calculated cell is nearly 4 copies of a smaller one, whose bands it folds together."]}, "run_times": {"relaxation_and_ground_state": ["The learned potential PET-OMat, first guess at the structure, which DFT may not use (40 atoms): 15 s on 4 vCPUs (AMD EPYC).", "r²SCAN+U single point, 81 runs: from 17 s (40 atoms, 3×3×3 k-mesh, spin-polarised) to 6.6 min (80 atoms, 50 k-points, spin-polarised) on 16 vCPUs, summing to 1.8 h.", "r²SCAN+U search for the lowest filling of the orbitals (40 atoms, 8 k-points, spin-polarised, light settings): 2.6 min on 4 vCPUs (Intel Xeon).", "r²SCAN+U relaxation, 7 runs (spin-polarised): from 55 s (40 atoms, 3×3×3 k-mesh, 6 steps) to 6.9 min (80 atoms, 24 k-points, 8 steps) on 16 vCPUs, summing to 21 min.", "r²SCAN+U single point with band energies, 2 runs (40 atoms, 96 k-points, spin-polarised): 2.0 min (bands at 7 k-points) and 4.0 min (bands at 174 k-points) on 16 vCPUs (AMD EPYC).", "Together these used 36 vCPU-hours."]}}